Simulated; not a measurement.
{"formula": "LiGaGe", "space_group": "P6_3mc", "property": "phonon-limited electrical resistivity", "method": {"name": "An attempt at harmonic phonons and their coupling to the electrons by linear response in r²SCAN, without spin–orbit coupling, and then at the Boltzmann equation, whose result our own script scales to the converged plasma energy", "program": "dft"}, "notes": ["The DFT code relaxed the crystal again in r²SCAN, where its volume is the same. Linear response gave its harmonic phonons and their coupling to the electrons, on a mesh that stands for a supercell 13 Å wide. The electrons' smearing of 0.4 eV, with which the phonons were calculated, can hide a weak charge-density wave. For the sums over the Fermi surface, the phonons and their coupling were interpolated onto a much denser mesh.", "The remaining notes are on the crystal's structure and ground state.", "A real form can lie above another if it is made at high pressure or temperature. DFT can also misrank two forms, as r²SCAN puts rutile above anatase, and hcp Co above bcc."], "caution": "Some of these results are doubtful; see the notes after them.", "structure": {"cell": {"a": 4.171, "c": 6.792}, "sites": [["Li", "2a", 0, 0, 0], ["Ga", "2b", "1/3", "2/3", 0.2009], ["Ge", "2b", "1/3", "2/3", 0.8164]], "relaxed_in": "r²SCAN", "starting_structure": "a measured one from the Crystallography Open Database"}, "values": {"resistivity_300K_microohm_cm": null}, "ground_state": {"method": "r²SCAN", "program": "dft", "energy_above_hull_meV_per_atom": 9, "magnetic_order": "none"}, "notes_on_the_results": {"notes": ["No value is given. It is a semimetal or a poor metal, with a plasma energy of 0.4 eV in r²SCAN, whose few carriers depend too much on the functional and the mesh.", "The run's numbers follow all the same. They may be far off.", "By the Boltzmann equation, phonons give a perfect crystal 113 μΩ cm at 300 K, as the inverse of its mean conductivity. It is 207 in the plane of a and b, and 59.0 along c.", "Carriers, in r²SCAN: a plasma energy of 0.35 eV, 0.00 states per eV per atom at the Fermi level, and a root mean square speed of 0.41 × 10⁶ m/s. The plasma energy is a root mean square over directions. It is 0.311 in the plane of a and b, and 0.429 along c.", "Scattering: λ = 0.01, and λ_tr = 0.01 with each collision counted by how much it turns the current. Half of λ_tr comes from phonons under 22.8 meV. The lifetime, by Drude's formula, is 346 fs.", "In μΩ cm, the resistivity is 1207 λ_tr over the square of the plasma energy in eV, times 0.94 for how fully 300 K excites the phonons, and times 1.05 for the rest: the current favours the states that scatter least, and the bands change within kT of the Fermi level. With only the temperature and the phonons' excitation changed, as in Ziman's formula, it rises by 0.377% per K at 300 K, and falls to 14.5 μΩ cm at 77 K, where that formula errs high. Half of the resistivity at 77 K comes from phonons under 21.8 meV.", "The mean free path, weighted by the current, is 149 nm. A square wire 8 nm wide along c, the best of three directions at right angles, would have 491 μΩ cm, if its walls scatter every electron diffusely. Wires in other directions may differ: in our two tests on cubic metals, they gave up to 7% more in NiAl, and about twice as much in ReO₃.", "By Drude's formula, the resistivity is scaled from the plasma energy on the Fermi surface's mesh to the converged one. The mean free path isn't scaled, and its change with the mesh isn't given. With an eighth of the points on the mesh for the Fermi surface, the resistivity comes out 13% lower, and changes by up to 20% along single directions, and the wire's differs by under 1%. That is usually mostly the coarser mesh's own error, and no error bar. The density of states on the mesh for the Fermi surface is 11% below the converged one, so λ is probably about as much too low. The figure that is given for the states at the Fermi level is the converged one, and not the mesh's. The phonons' own mesh wasn't refined. At q = (0.5, 0, 0) and q = (0.5, 0, 0.5) in the reciprocal axes of the cell that is given, where a distortion would double the primitive cell, the phonons are merely interpolated, so an instability there could be missed.", "The remaining notes are on the crystal's structure and ground state.", "The crystal lies 9 meV per atom above another structure of this formula, one built by analogy with a form of LiAlGe, in space group F-43m.", "The ground state's bands, in r²SCAN, touch or overlap only slightly, and that functional can close a real gap."], "on_the_method": {"known_error": "In our tests it gave 0.35 to 1.6 times the measured resistivities of 37 compounds, and typically 0.85 times. Those runs had passed the checks that this one failed."}}, "run_times": {"this_property": ["r²SCAN single point, 2 runs (6 atoms): 4 s (144 k-points) and 6 s (1,152 k-points) on 4 vCPUs.", "r²SCAN relaxation (6 atoms, 486 k-points, 2 steps): 10 s on 4 vCPUs (Intel Xeon).", "r²SCAN DFPT electron–phonon coupling with its ground state, Boltzmann resistivity and Eliashberg equations (6 atoms, 486 k-points, 18-point q-mesh, 9,216-point fine k- and q-mesh): 90 min on 32 vCPUs (Intel Xeon).", "Together these used 48 vCPU-hours."]}}